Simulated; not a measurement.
{"formula": "CuBeGaSe3", "space_group": "Cm", "property": "point defect", "of": {"defect": "N on Se's site", "site": ["Se", "2a", 0.1771, 0, 0.4139]}, "method": {"name": "r²SCAN supercell at one k-point, searched from several starting structures in PBEsol, corrected for its size, and set against HSE06's band edges", "program": "VASP 6.6.1, with our DFT code for the band edges and the permittivity, and pydefect 0.10.1 for the correction", "known_error": "Twenty-four acceptors' levels were 0.26 eV from measured ones on average, and mostly too deep; formation energies were 0.5 eV off for Schottky and Frenkel pairs, nearly all in halides, and a like calculation of neutral oxygen vacancies was 0.8 eV off."}, "notes": ["N₂ is taken as no richer than at 1000 K and 1 bar, and all else is at 0 K.", "Only the nearest neighbours are listed, so longer bonds may be left out.", "The remaining notes are on the crystal's structure and ground state.", "r²SCAN puts Cu's and Ag's filled d levels too high, so such a compound's gap is typically 0.6 to 1.1 eV too narrow, and can close."], "structure": {"cell": {"a": 12.736, "b": 3.841, "c": 5.482, "beta": 115.42}, "sites": [["Cu", "2a", 0, 0, 0], ["Be", "2a", 0.3395, 0, 0.3417], ["Ga", "2a", 0.6694, 0, 0.6829], ["Se", "2a", 0.1771, 0, 0.4139], ["Se", "2a", 0.4933, 0, 0.7338], ["Se", "2a", 0.8373, 0, 0.1153]], "relaxed_in": "r²SCAN", "starting_structure": "a calculated one, made by putting other elements into a structure from the Materials Project or the Crystallography Open Database and relaxing it with the learned potential PET-OMat"}, "values": {"host_band_gap_eV": 1.79, "stable_charges": [0, -1], "transition_levels": [{"charges": "0/-1", "above_valence_band_eV": 0.12, "below_conduction_band_eV": 1.67, "kind": "shallow acceptor"}], "formation_energy_with_fermi_level_at_valence_band_top_eV": {"0": 2.16, "-1": 2.28}, "formation_energy_with_fermi_level_in_mid_gap_eV": 1.39, "growth_for_these_energies": {"favours_the_defect": "most", "chemical_potentials_from_elements_at_0_K_eV": {"N": -1.03, "Se": -0.53}, "in_equilibrium_with": ["the phases into which the crystal would decompose, in its place", "N₂ gas at 1000 K and 1 bar", "solid BeSe from the Materials Project", "solid Be₃N₂ from the Materials Project"]}}, "ground_state": {"method": "r²SCAN", "program": "our DFT code", "energy_above_hull_meV_per_atom": 27, "magnetic_order": "none"}, "notes_on_the_results": {"notes": ["Charges from +1 to −1 were calculated, in a supercell of 54 atoms whose images lie 11.5 Å apart. There, at one mean-value k-point, away from Γ, VASP relaxed ten defect structures with PBEsol, and then, with r²SCAN, the best at each charge that the defect held. A relaxation stops, often at its first step in the second functional, once it is predicted to gain under 4 meV more in the first or 8 meV in the second, and that gain is counted. One that runs out of steps may have up to 50 meV left. The size correction (after Kumagai and Oba) uses a static permittivity of 9.7 to 10.3 by axis. Of three sites it is on the one that is lowest at a charge of −1, by 0.11 and 0.33 eV in PBEsol. Its other charges were started only there, and on another site its levels may differ.", "Aligned by the mean electrostatic potential, HSE06's valence-band top lies 0.58 eV below r²SCAN's, and its conduction-band bottom 0.18 eV above r²SCAN's, whose gap is 1.03 eV with the supercell's settings. Unless it is said below, a deep level stays put while those edges move, so its depth changes by that edge's shift.", "The level (0/−1) is shallow: no deeper state of its hole was found by a search that began in PBEsol, and a hydrogen-like model with a calculated band mass of 0.88 free-electron masses binds it by roughly 0.12 eV.", "At a charge of −1, it has 1 Be at 1.68 Å, 2 Ga at 1.97 Å and 1 Cu at 2.01 Å, where Se had 1 Be at 2.27 Å, 1 Cu at 2.42 Å and 2 Ga at 2.45 Å.", "These energies put the crystal 27 meV per atom above its competing phases of other formulas, which is within the functional's error, so it is taken as level with them, which narrows the chemical potentials' range or fixes them."]}, "run_times": {"this_property": ["Our DFT code, r²SCAN single point (6 atoms, 72 k-points): 5 s on 4 vCPUs (AMD EPYC 9R45).", "Our DFT code, HSE06 single point with band energies (6 atoms, 135 k-points, bands at 4 k-points): 91 s on 16 vCPUs (AMD EPYC).", "Our DFT code, r²SCAN single point with band energies (6 atoms, 144 k-points, bands at 4 k-points): 9 s on 4 vCPUs (AMD EPYC).", "Our DFT code, r²SCAN DFPT Γ-point phonons, permittivity and Born charges with their ground state (6 atoms, 192 k-points, 1,296-point k-mesh for the density and further k-points of its own for the field's response): 2.0 min on 16 vCPUs (AMD EPYC).", "pydefect, finite-size charge corrections, 9 runs: 2 to 3 s each on 4 vCPUs (AMD EPYC), summing to 20 s.", "Its runs, timed or not, include those on the perfect crystal, and any on an element, but not those behind its hull of competing phases."]}}